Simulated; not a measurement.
{"formula": "TiNbMoZn", "space_group": "P4mm", "property": "optical response and colour of a metal", "method": {"name": "r²SCAN", "program": "dft", "known_error": "In our tests on 21 metals, its reflectance near 633 nm missed the measured one by 4 percentage points in the median, but by 19 to 28 in copper, TiN and AuAl₂, and in an earlier test by 38 in VN."}, "notes": ["The spectrum is that of independent particles, without local fields or spin–orbit coupling. The free electrons' damping isn't calculated, but taken as 0.1 eV. The transitions between bands are smeared by 0.1 eV, and their lifetimes, which would smooth peaks and dips, are left out.", "A reflectance is a flat surface's at normal incidence, and the colour is that of its mirror reflection in daylight. They and ε are means over polarisations. The film is free-standing and has that mean ε, and the sunlight is AM1.5G. The sphere is far smaller than the wavelength, and a value for a range is a mean over photon energy. The dip is the lowest clear local minimum from 390 to 750 nm, and its place is only rough.", "The lowest plasmon is taken as the first energy at which ε₁ rises through zero with an ε₂ under 2, or under 5 if that zero is sharp. The strongest peak of energy loss can lie far higher. Over 8 eV ε₁ often grazes zero, so the plasmon can be many eV wide, and another zero could have counted. Its energy hasn't been tested against measurement."], "values": {"unscreened_plasma_energy_of_free_electrons_eV": 4.11, "least_unscreened_plasma_energy_over_polarisations_eV": 3.93, "polarisation_of_plasmon_and_onset": "none, as they are those of the mean ε", "lowest_plasmon_eV": 15.56, "interband_onset_eV": null, "reflectance_percent": {"450 nm": 57, "550 nm": 54, "633 nm": 57, "650 nm": 58}, "permittivity_at_633_nm": {"ε1": 1.7, "ε2": 25}, "dip_in_reflectance": {"wavelength_nm": 530, "reflectance_percent": 53}, "interband_ε2": {"0.5 eV": 60, "0.75 eV": 47, "1 eV": 39, "1.25 eV": 33, "1.5 eV": 32, "2 eV": 24, "3 eV": 23, "5 eV": 11}, "colour_CIELAB": {"L*": 79, "a*": 2, "b*": -2, "C*": 3}, "sunlight_absorbed_by_an_opaque_piece_percent": 41, "daylight_through_a_10_nm_film_percent": 18, "width_of_hyperbolic_range_eV": 0.0, "absorption_of_a_small_sphere_in_water_um2_per_um3": {"400 to 700 nm": 10, "700 to 1350 nm": 3.9}, "mean_interband_ε2_from_800_to_2500_nm": 41}, "structure": {"cell": {"a": 3.26, "c": 6.026}, "sites": [["Ti", "1a", 0, 0, 0], ["Nb", "1a", 0, 0, 0.4875], ["Mo", "1b", 0.5, 0.5, 0.2459], ["Zn", "1b", 0.5, 0.5, 0.7536]], "relaxed_in": "r²SCAN", "starting_structure": "a calculated one from the Alexandria database"}, "ground_state": {"method": "r²SCAN", "program": "dft", "energy_above_hull_meV_per_atom": 37, "magnetic_order": "none"}, "notes_on_the_results": {"notes": ["The free electrons' plasma energy is 4.11 eV (4.2 across c and 3.9 along c). The mean ε₁ first rises through zero at 0.86 eV, but with an ε₂ of 46 that is too damped to count as a plasmon. The lowest zero that is sharp, or has little loss, is the plasmon at 15.56 eV.", "The mean ε₂ of the transitions between bands is already over 1 at 0.3 eV, the lowest energy that is looked at, so no onset is given. A clear window, in which it stays under 1 just above the plasmon, is looked for only where the plasmon lies under 5 eV.", "At 633 nm, by axis, ε is −1.7 + 26i across c and 8.5 + 23i along c. Depending on the polarisation, it reflects 59% across c and 52% along c, a contrast of 8 points by the unrounded values.", "The absorption of a small sphere of it in water has no strong, clear peak between 0.5 and 5 eV, but rises to 44 μm² per μm³ by 5 eV. The sphere's plasmon needs ε₁ near −3.5 and a small ε₂.", "From 2.85 eV to 3.59 eV, ε₁ is negative for one polarisation and positive for another, and that is the widest of several such stretches. But to count as hyperbolic it has to be larger in size than ε₂ in both, and no such range is 0.05 eV wide. Within that stretch it comes nearest at 3.04 eV, where ε is −4.9 + 22i across c and 1.8 + 22i along c."]}, "run_times": {"this_property": ["r²SCAN single point with independent-particle optics (4 atoms, 968 k-points, 484-point k-mesh for the optics, 61 bands, k·p interpolation between the k-points): 40 s on 4 vCPUs (AMD EPYC)."]}}